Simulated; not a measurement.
{"material": "amorphous SiO₂/largely crystalline HfO₂ with an oxide layer of 50% Ce and 50% Te", "family": "dipole layers between amorphous silica and largely crystalline hafnia", "design": {"dopant": "Ce", "codopant": "Te", "share": 50}, "added_cations_1e14_per_cm2": {"Ce": 3.63, "Te": 3.63}, "method": "Learned potentials made this structure. NEP89 quenched the two films, and PET-MAD relaxed them, and then, with every mass set to 25 u, melted the middle of the stack at 5000 K, held it at 3200 K for 4.5 ps, cooled it to 1400 K in 9 ps and then to 100 K, and relaxed it. r²SCAN at 500 eV (PAW, Γ point, dipole correction) then relaxed it for up to 12 steps, towards 0.12 eV/Å. Atoms tagged 0 stayed where the potentials put them, and those tagged 2 moved as one body. The undoped stacks' and crystalline oxides' values were calculated beforehand in the DFT code, with the same PAW files. A threshold shift is the vacuum step of a blank, which is the same stack with a layer of HfO₂, less this stack's.", "check_against_measurements": "This method missed its check: for six elements, differences between mean shifts were 0.32 V off, where 0.25 was allowed and predicting no change gives 0.44. That supports a large change's direction, and not its size. The other quantities are unchecked. No measured shift was compared for Ce. No measured shift was compared for Te.", "limits": "There is no silicon channel, gate metal or fixed charge, and the layer was put at the interface by hand. The potentials have no explicit long-range electrostatics. PET-MAD's energies favour large dipoles more than r²SCAN's do, so it probably exaggerates differences between layers. The slab's free faces can set its gap. The melt's height is fixed by an assumed volume for each oxide, which the added thickness mostly repeats.", "note": "This is one small glass. Its step scatters from glass to glass by 0.6 to 1.2 V, depending on the layer, so only the mean of many is a prediction. A state's shares are as the DFT code divides it among the atoms, and another division would give other shares.", "zero_of_the_shifts": "The blank only adds HfO₂ to HfO₂, which should shift nothing, yet its vacuum step lies 0.26 ± 0.05 V from that of the stack with no layer, for an unknown cause. So the zero of these shifts is unsure by about that much, and those from the blank were mostly more negative than the measured ones.", "threshold_shift_of_all_cells_V": {"mean": -0.607, "standard_error": 0.07, "cells": 121, "mean_from_the_stack_with_no_layer": -0.352}, "r2SCAN": {"vacuum_step_hafnia_less_silica_eV": -0.727, "slab_gap_eV": 1.538, "highest_filled_state_shares": {"O": 0.89, "Si": 0.0, "Hf": 0.03, "Te": 0.05, "Ce": 0.02}, "lowest_empty_state_shares": {"O": 0.04, "Si": 0.0, "Hf": 0.0, "Te": 0.0, "Ce": 0.96}, "threshold_shift_V": 0.18, "largest_force_left_eV_per_angstrom": 0.089, "dopants": {"Ce": {"effective_coordination_number": 4.92, "oxygen_bond_angstrom": 2.23, "share_of_its_oxygens_on_Si": 0.28, "share_of_its_oxygens_on_Hf": 0.44}, "Te": {"effective_coordination_number": 3.36, "oxygen_bond_angstrom": 1.937, "share_of_its_oxygens_on_Si": 0.46, "share_of_its_oxygens_on_Hf": 0.15}}, "Si_O_Si_bridges": 42, "oxygens_on_one_Si": 12, "O_O_bonds": 0}, "structure_from_the_learned_potentials": {"cell_angstrom": [10.5, 10.5, 30.0], "elements": "O O Si Si O O O O O Si O O O Si Si Si O O Si O Si O O Si O Si O Si O O O O O O O Si Si O Si O Si Si Si O O O Si Si O Si O O O O Si O O Si O O O O O O Si O O O O O Si O Hf O O O O Hf Hf Hf O O O O O Hf O Hf O Hf O O O O Hf Hf O O Hf O O O Hf Hf Hf O O O O Hf O O Hf O O Hf Hf O O O O O O O O Hf O Hf O O O O Hf O O O Hf Hf O Hf O O Hf O Te O Ce O O O O O O O O O Ce O O O Ce O Te O Ce O Te Te", "tags": "010111000101001111101011001110110110000000100001010000011011101101010011221212221111212121112222121211121222112221121122122111121112122122211212111111111111111111111111", "positions_angstrom": [[4.548, 9.423, 6.321], [9.866, 3.483, 9.369], [1.286, 8.733, 8.93], [0.456, 2.361, 9.804], [9.059, 3.005, 14.52], [7.118, 6.952, 14.743], [8.358, 1.677, 8.491], [8.595, 7.397, 7.784], [8.01, 4.345, 7.596], [4.088, 5.501, 10.059], [7.079, 8.586, 5.831], [10.491, 1.179, 10.792], [4.397, 6.359, 8.708], [4.321, 5.8, 7.211], [3.591, 1.153, 12.398], [2.919, 9.136, 16.589], [8.859, 8.403, 10.304], [8.549, 3.653, 11.733], [9.18, 5.196, 11.507], [0.946, 1.65, 8.473], [9.344, 7.229, 9.252], [2.76, 8.645, 8.242], [5.96, 1.545, 9.719], [3.659, 5.727, 12.92], [8.089, 6.135, 5.605], [7.242, 4.876, 6.252], [1.683, 2.086, 19.05], [4.573, 2.421, 9.712], [4.542, 9.336, 16.81], [6.336, 0.711, 5.349], [3.775, 1.955, 11.012], [2.46, 5.451, 10.122], [6.229, 2.314, 7.388], [0.214, 7.932, 14.324], [6.928, 1.765, 13.203], [0.662, 1.818, 6.862], [0.393, 9.435, 6.255], [3.767, 2.085, 8.323], [6.037, 2.273, 5.791], [2.039, 2.406, 6.286], [8.977, 3.139, 8.06], [6.831, 1.205, 8.389], [0.89, 10.469, 11.437], [0.237, 0.528, 5.956], [6.647, 10.227, 7.768], [4.456, 2.57, 5.65], [3.451, 2.866, 6.906], [8.718, 9.191, 11.707], [1.895, 8.942, 5.813], [1.711, 4.584, 11.261], [9.952, 2.892, 6.777], [6.951, 3.549, 5.279], [3.434, 4.455, 7.188], [9.718, 8.455, 5.662], [8.378, 7.651, 6.197], [4.781, 4.032, 9.848], [1.56, 3.118, 10.64], [3.227, 8.516, 6.668], [10.198, 9.676, 12.17], [0.282, 5.153, 11.693], [2.076, 0.508, 12.382], [3.613, 6.975, 6.341], [4.503, 6.101, 11.527], [1.482, 6.18, 15.672], [6.135, 9.835, 6.271], [8.886, 5.872, 10.041], [0.512, 7.299, 9.106], [8.066, 8.781, 13.136], [0.296, 9.447, 7.868], [5.799, 5.492, 6.645], [1.708, 7.374, 14.593], [1.51, 9.535, 10.291], [1.449, 0.2, 23.191], [5.284, 8.954, 22.712], [9.493, 2.427, 18.65], [0.08, 0.203, 24.664], [1.161, 7.091, 21.1], [9.286, 1.949, 24.291], [1.448, 7.2, 23.19], [9.286, 8.948, 24.294], [9.052, 5.394, 15.482], [6.832, 9.246, 15.748], [3.714, 8.634, 20.124], [2.579, 7.855, 17.467], [5.329, 7.202, 24.67], [10.469, 5.598, 16.852], [8.14, 0.199, 24.72], [5.297, 5.312, 20.564], [2.561, 1.95, 22.907], [10.312, 5.574, 20.515], [9.14, 5.259, 18.608], [1.141, 0.234, 21.14], [0.081, 7.202, 24.664], [8.14, 3.7, 24.718], [4.033, 8.948, 24.295], [6.697, 7.2, 23.196], [2.592, 6.902, 13.293], [0.033, 5.455, 22.707], [3.28, 1.39, 17.93], [7.809, 1.95, 22.908], [6.851, 8.893, 18.98], [6.211, 7.136, 21.048], [8.004, 3.663, 19.349], [1.448, 3.7, 23.19], [5.533, 8.965, 20.55], [8.14, 7.199, 24.721], [5.329, 0.201, 24.669], [7.809, 5.451, 22.907], [6.726, 2.119, 18.975], [5.479, 1.937, 20.556], [7.811, 8.949, 22.908], [5.329, 3.701, 24.67], [4.033, 5.449, 24.296], [3.607, 5.841, 19.647], [6.569, 3.662, 21.079], [4.034, 1.948, 24.297], [10.204, 9.212, 20.632], [2.6, 8.674, 15.072], [0.034, 8.954, 22.708], [5.283, 5.454, 22.713], [3.941, 1.945, 13.738], [0.08, 3.701, 24.662], [2.888, 3.7, 24.718], [6.366, 0.206, 21.153], [4.124, 3.439, 20.27], [0.064, 1.889, 20.465], [9.268, 3.77, 20.853], [6.698, 0.199, 23.197], [9.236, 0.377, 20.346], [1.29, 3.896, 20.927], [4.538, 0.633, 19.274], [2.888, 0.199, 24.719], [7.837, 7.047, 18.606], [0.033, 1.954, 22.705], [2.562, 8.95, 22.904], [1.125, 5.659, 18.804], [9.285, 5.449, 24.292], [6.697, 3.7, 23.196], [5.282, 1.955, 22.712], [2.484, 4.097, 19.236], [6.179, 6.911, 17.289], [2.888, 7.199, 24.717], [2.273, 7.558, 19.378], [2.561, 5.45, 22.906], [5.586, 7.766, 15.769], [4.93, 1.497, 16.644], [10.163, 1.743, 16.643], [9.201, 7.482, 17.176], [2.189, 0.074, 16.905], [9.101, 7.318, 20.283], [8.499, 0.324, 17.056], [4.708, 10.421, 12.157], [6.404, 4.006, 15.859], [2.698, 4.452, 12.526], [8.558, 6.046, 12.713], [0.398, 3.664, 16.656], [6.511, 0.236, 17.612], [0.797, 8.883, 19.111], [6.711, 5.322, 19.16], [4.609, 5.291, 14.128], [9.151, 8.912, 15.34], [7.526, 10.355, 11.398], [6.419, 10.346, 13.015], [3.301, 3.388, 17.462], [4.613, 3.354, 15.405], [10.015, 0.318, 14.99], [7.622, 5.169, 14.32], [8.85, 2.136, 12.925]]}, "structure_after_r2SCAN": {"cell_angstrom": [10.5, 10.5, 30.0], "elements": "O O Si Si O O O O O Si O O O Si Si Si O O Si O Si O O Si O Si O Si O O O O O O O Si Si O Si O Si Si Si O O O Si Si O Si O O O O Si O O Si O O O O O O Si O O O O O Si O Hf O O O O Hf Hf Hf O O O O O Hf O Hf O Hf O O O O Hf Hf O O Hf O O O Hf Hf Hf O O O O Hf O O Hf O O Hf Hf O O O O O O O O Hf O Hf O O O O Hf O O O Hf Hf O Hf O O Hf O Te O Ce O O O O O O O O O Ce O O O Ce O Te O Ce O Te Te", "tags": "010111000101001111101011001110110110000000100001010000011011101101010011221212221111212121112222121211121222112221121122122111121112122122211212111111111111111111111111", "positions_angstrom": [[4.548, 9.423, 6.321], [9.863, 3.477, 9.362], [1.286, 8.733, 8.93], [0.434, 2.347, 9.815], [9.108, 2.949, 14.627], [7.147, 6.974, 14.758], [8.358, 1.677, 8.491], [8.595, 7.397, 7.784], [8.01, 4.345, 7.596], [4.108, 5.474, 10.039], [7.079, 8.586, 5.831], [10.462, 1.12, 10.74], [4.397, 6.359, 8.708], [4.321, 5.8, 7.211], [3.597, 1.158, 12.359], [2.975, 9.284, 16.432], [8.849, 8.396, 10.272], [8.721, 3.654, 11.838], [9.223, 5.234, 11.532], [0.946, 1.65, 8.473], [9.348, 7.212, 9.25], [2.76, 8.645, 8.242], [5.956, 1.541, 9.714], [3.687, 5.77, 12.886], [8.089, 6.135, 5.605], [7.242, 4.876, 6.252], [1.754, 2.192, 18.94], [4.58, 2.425, 9.706], [4.594, 9.535, 16.584], [6.336, 0.711, 5.349], [3.737, 2.012, 10.992], [2.484, 5.359, 10.08], [6.229, 2.314, 7.388], [0.22, 7.932, 14.201], [7.074, 1.728, 13.228], [0.662, 1.818, 6.862], [0.393, 9.435, 6.255], [3.767, 2.085, 8.323], [6.037, 2.273, 5.791], [2.039, 2.406, 6.286], [8.977, 3.139, 8.06], [6.831, 1.205, 8.389], [0.886, 10.454, 11.427], [0.237, 0.528, 5.956], [6.647, 10.227, 7.768], [4.456, 2.57, 5.65], [3.451, 2.866, 6.906], [8.707, 9.2, 11.66], [1.895, 8.942, 5.813], [1.71, 4.596, 11.276], [9.952, 2.892, 6.777], [6.951, 3.549, 5.279], [3.434, 4.455, 7.188], [9.718, 8.455, 5.662], [8.378, 7.651, 6.197], [4.844, 4.03, 9.815], [1.459, 3.101, 10.76], [3.227, 8.516, 6.668], [10.188, 9.657, 12.148], [0.332, 5.281, 11.699], [2.075, 0.518, 12.356], [3.613, 6.975, 6.341], [4.517, 6.108, 11.486], [1.557, 6.308, 15.625], [6.135, 9.835, 6.271], [8.911, 5.851, 10.034], [0.512, 7.299, 9.106], [8.027, 8.815, 13.087], [0.296, 9.447, 7.868], [5.799, 5.492, 6.645], [1.734, 7.462, 14.502], [1.527, 9.517, 10.294], [1.506, 0.338, 23.051], [5.341, 9.092, 22.572], [9.556, 2.539, 18.507], [0.137, 0.342, 24.524], [1.22, 7.24, 20.952], [9.343, 2.088, 24.151], [1.505, 7.338, 23.05], [9.343, 9.086, 24.154], [9.11, 5.43, 15.4], [6.906, 9.32, 15.654], [3.768, 8.74, 20.016], [2.747, 7.993, 17.334], [5.386, 7.341, 24.53], [10.529, 5.674, 16.762], [8.198, 0.338, 24.579], [5.356, 5.44, 20.429], [2.618, 2.088, 22.767], [10.375, 5.707, 20.396], [9.2, 5.377, 18.495], [1.217, 0.362, 20.991], [0.138, 7.341, 24.524], [8.197, 3.838, 24.578], [4.09, 9.086, 24.155], [6.754, 7.338, 23.056], [2.661, 6.975, 13.238], [0.09, 5.594, 22.567], [3.341, 1.486, 17.853], [7.866, 2.088, 22.768], [6.93, 9.048, 18.858], [6.274, 7.268, 20.881], [8.07, 3.783, 19.226], [1.505, 3.838, 23.05], [5.587, 9.108, 20.423], [8.197, 7.337, 24.581], [5.386, 0.34, 24.528], [7.866, 5.589, 22.767], [6.784, 2.243, 18.829], [5.548, 2.064, 20.426], [7.868, 9.087, 22.768], [5.386, 3.84, 24.53], [4.09, 5.587, 24.156], [3.668, 5.946, 19.502], [6.633, 3.79, 20.935], [4.091, 2.087, 24.157], [10.302, 9.324, 20.482], [2.556, 8.821, 14.944], [0.091, 9.092, 22.567], [5.34, 5.593, 22.573], [3.976, 1.941, 13.697], [0.137, 3.839, 24.522], [2.945, 3.839, 24.578], [6.444, 0.344, 21.011], [4.186, 3.549, 20.116], [0.131, 2.0, 20.339], [9.329, 3.888, 20.726], [6.755, 0.337, 23.056], [9.32, 0.484, 20.186], [1.356, 4.036, 20.784], [4.617, 0.714, 19.162], [2.946, 0.338, 24.579], [7.868, 7.165, 18.508], [0.09, 2.093, 22.565], [2.619, 9.088, 22.764], [1.185, 5.792, 18.675], [9.342, 5.588, 24.152], [6.754, 3.838, 23.056], [5.339, 2.093, 22.572], [2.541, 4.221, 19.106], [6.142, 7.112, 17.254], [2.945, 7.338, 24.577], [2.354, 7.668, 19.226], [2.618, 5.588, 22.766], [5.624, 7.88, 15.677], [4.987, 1.631, 16.556], [10.264, 1.831, 16.538], [9.213, 7.591, 17.066], [2.244, 0.214, 16.793], [9.162, 7.446, 20.148], [8.559, 0.429, 16.881], [4.73, 10.465, 12.044], [6.465, 4.164, 15.802], [2.713, 4.495, 12.536], [8.535, 6.112, 12.669], [0.542, 3.777, 16.591], [6.589, 0.346, 17.487], [0.876, 8.993, 18.936], [6.765, 5.43, 19.022], [4.656, 5.34, 14.079], [9.191, 8.976, 15.239], [7.535, 10.373, 11.329], [6.426, 10.366, 12.939], [3.356, 3.48, 17.336], [4.635, 3.442, 15.351], [10.124, 0.349, 14.868], [7.626, 5.205, 14.312], [8.984, 2.122, 13.01]]}, "run_times": ["melt and quench of 2 cells with the learned potential PET-MAD, 64 runs (168 atoms): 3,313 to 7,117 s each on 4 vCPUs (AMD EPYC).", "r²SCAN relaxation, 127 runs (168 atoms): 425 to 18,325 s each on 16 vCPUs (AMD EPYC, Intel Xeon).", "HSE06 single point, 4 runs (168 atoms): 764 to 3,109 s each on 16 vCPUs (AMD EPYC, Intel Xeon)."]}